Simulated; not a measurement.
{"reaction": "Ir(C5Me5)(chd) + H2 → IrH(chd) + C5Me5H", "what": "Exchange of C5Me5 in (1,3-cyclohexadiene)(pentamethylcyclopentadienyl)iridium with H2, in the gas", "ligands": {"C5Me5": "pentamethylcyclopentadienyl", "chd": "1,3-cyclohexadiene"}, "about": "Each species is calculated as one uncharged molecule in vacuum, in its lowest form found, whatever its form in a real solid, liquid or vapour. Molecules are chosen to fill series, and some have never been made.", "series": ["Exchange of X in Ir(chd)X with H2, in the gas"], "method": {"program": "The DFT code, in Gaussian basis sets, with all electrons and scalar relativity (X2C).", "structures": "Shapes, conformers and spins were searched with the learned potential OrbMol-v2. The lowest few of each spin were then relaxed in PBE0-D3(BJ), which also gave the harmonic vibrations. That used x2c-TZVPPall on C and H, and the energies' basis on other atoms.", "energies": "Single points on those structures, each with a search for lower electronic states, in x2c-TZVPPall (quadruple zeta from K on) with added diffuse functions, and with no counterpoise correction. Open shells are unrestricted, and so is a singlet where that lowers it. Each species has the spin that is lowest in ωB97M-V, which is the main method. ωB97M(2) is a double hybrid. Its second-order term can fail badly for a partly filled d shell, above all in the first row.", "CCSD(T)": "On restricted Hartree–Fock orbitals, in x2c-TZVPPall, plus MP2's change on going to x2c-QZVPPall with added diffuse functions. Hf to Hg instead have cc-pwCVTZ-PP and cc-pwCVQZ-PP, with core potentials. The valence is correlated, with any shells just under it, and the rest is frozen. It isn't extrapolated to a complete basis.", "thermal_terms": "An ideal gas at 1 bar, of rigid rotors with PBE0-D3(BJ)'s unscaled harmonic vibrations. The entropy of modes under about 100 cm⁻¹ is damped by Grimme's formula. Only one conformer counts, so entropies and free energies of floppy molecules are rough. All the methods share these terms, and the spin–orbit shift.", "charges_and_bond_orders": "Intrinsic charges and spin populations come from the DFT code's own form of intrinsic atomic orbitals, and bond orders are Wiberg–Mayer indices in similar orbitals.", "spin_orbit_coupling": "Its shift is that of self-consistent two-component PBE0, in a triple-zeta basis with spin–orbit core potentials on heavy atoms. A light degenerate radical has its first-order lowering instead, and a free F, Cl or Br atom has its hydride's shift plus that lowering (an atom's from the DFT code's built-in PBE atom)."}, "check_against_measurements": "This reaction counts as unchecked, as the check had too few cases like it. On 30 measured exchange enthalpies (nearly all the mean, per ligand, of replacing all of a centre's halides, methyls or hydrides with HF or water), ωB97M-V is off by a mean of 5 kJ/mol (11%), and passes the marks that were set beforehand.", "check_of_the_search": "Of 139 random reactions that were searched again, with 2.5 times the effort and other random starts, 0 of 263 species and 2 of 32 saddles came out over 4 kJ/mol lower. The largest fall in a barrier was 41 kJ/mol (13%). The reaction enthalpies moved by a mean of 0.1 kJ/mol (0.04%). That leaves out 1 whose repeat hadn't ended.", "products_less_reactants": {"enthalpy_at_298_K_kJ_per_mol": {"ωB97M-V": 264.1, "PBE0-D3(BJ)": 256.3, "r²SCAN-D4": 246.1, "ωB97M(2)": 292.2, "CCSD(T)": 264.2}, "agreement": "The 5 values agree on its sign. They span 46 kJ/mol, or 17% of ωB97M-V's.", "its_parts_kJ_per_mol": {"ωB97M-V electronic energy": 258.9, "spin–orbit shift": -3.7, "PBE0-D3(BJ) zero-point energy": 15.4, "heating to 298 K": -6.4}, "PBE0-D3(BJ)_entropy_at_298_K_J_per_mol_K": 88, "ωB97M-V_Gibbs_energy_at_1_bar_kJ_per_mol": {"298 K": 238, "500 K": 220, "700 K": 203}, "D3(BJ)_dispersion's_part_of_PBE0's_value_kJ_per_mol": 28.8}, "barrier": {"path": "One step, in the reactant's spin, in which one molecule of the co-reactant binds to the centre, and passes a hydrogen to the leaving ligand's donor atom. No other mechanism was searched, and one may be faster. Oxidative addition followed by reductive elimination, a common path on a centre with d electrons to spare, wasn't searched.", "search": "It's the lowest found in 24 tries with the learned potential OrbMol-v2, refined in PBE0-D3(BJ). It was followed downhill to both sides in PBE0-D3(BJ) too.", "check_against_measurements": "This kind of step is unchecked, as the check had no such case. A check on 9 measured activation energies (of β-hydride elimination from alkyls of B, Al and Ga, and of the decay of SiH4, Si2H6 and GeH4) missed its marks, as only 5 gave a saddle in PBE0. With ωB97M-V added for such saddles, 9 of the same cases give one, and ωB97M-V is off by a mean of 10 kJ/mol (6.3%), and most on Si2H6, whose saddle lies under its products. Its changes between like molecules are 83% off, and too few are clear for a verdict.", "notes": ["In enthalpy the saddle lies below the separate products, so parting those takes more than this barrier."], "from_the_separate_reactants_to_the_saddle_without_tunnelling": {"enthalpy_at_298_K_kJ_per_mol": {"ωB97M-V": 158.5, "PBE0-D3(BJ)": 139.7, "r²SCAN-D4": 123.2, "ωB97M(2)": 160.7}, "agreement": "The 4 values agree on its sign. They span 38 kJ/mol, or 24% of ωB97M-V's.", "no_value": {"CCSD(T)": "A run failed, or lacked memory."}, "its_parts_kJ_per_mol": {"ωB97M-V electronic energy": 157.1, "spin–orbit shift": -1.2, "PBE0-D3(BJ) zero-point energy": 9.6, "heating to 298 K": -7.0}, "PBE0-D3(BJ)_entropy_at_298_K_J_per_mol_K": -116, "ωB97M-V_Gibbs_energy_at_1_bar_kJ_per_mol": {"298 K": 193, "500 K": 218, "700 K": 243}, "D3(BJ)_dispersion's_part_of_PBE0's_value_kJ_per_mol": -7.8}, "saddle_in_PBE0-D3(BJ)": {"imaginary_wavenumber_cm⁻¹": 609, "breaking": [{"bond": "H–H", "length_Å": 1.762, "order": 0.1}, {"bond": "Ir–C", "length_Å": 2.527, "order": 0.12}], "forming": [{"bond": "C–H", "length_Å": 1.682, "order": 0.33}, {"bond": "Ir–H", "length_Å": 1.591, "order": 0.61}], "moving_hydrogen's_intrinsic_charge_e": 0.0, "centre's_intrinsic_charge_e": 0.7, "atoms_Å": "Ir 0.000 0.000 0.000; C 2.775 0.947 2.034; C 1.659 -0.038 1.906; C 0.260 0.311 2.090; C -0.197 1.570 2.748; C -0.446 -0.933 2.056; C -1.881 -1.109 2.444; C 0.547 -1.997 2.230; C 0.173 -3.430 2.304; C 1.800 -1.464 2.177; C 3.101 -2.179 2.099; H 3.681 0.595 1.542; H 2.509 1.912 1.605; H 3.012 1.102 3.092; H 0.027 1.527 3.820; H -1.272 1.709 2.637; H 0.299 2.453 2.342; H -1.985 -1.292 3.520; H -2.331 -1.956 1.925; H -2.471 -0.227 2.196; H -0.571 -3.610 3.086; H 1.033 -4.068 2.504; H -0.275 -3.757 1.360; H 3.489 -2.191 1.073; H 3.864 -1.710 2.725; H 3.005 -3.216 2.421; C -2.602 1.494 -0.690; C -2.595 0.237 -1.562; C -1.190 -0.283 -1.738; C -0.103 0.613 -2.019; C -0.120 1.785 -1.198; C -1.200 1.876 -0.287; H -3.074 2.330 -1.221; H -3.200 1.334 0.210; H -3.207 -0.547 -1.110; H -3.034 0.439 -2.546; H -1.125 -1.262 -2.200; H 0.698 0.406 -2.714; H 0.710 2.480 -1.201; H -1.133 2.664 0.455; H 0.454 -1.506 -0.240; H 1.605 -0.261 0.240"}}, "rates": {"method": "Transition-state theory for this one path, with no tunnelling or recrossing, for a free precursor molecule in 100 Pa of the co-reactant. It's capped where the step or its reverse would outrun the collisions of hard spheres 5 Å across. Oxidative addition followed by reductive elimination, a common path on a centre with d electrons to spare, wasn't searched. It's the forward rate alone, in the high-pressure limit, so a small molecule at a reactor's pressure can be far slower, and a surface far faster. The rates aren't checked against measurements, and an error of 10 kJ/mol changes one 8-fold at 300 °C. The methods share their entropies, whose error can be tenfold too, and isn't in the spread.", "200 °C": {"log10_of_the_rate_per_s": {"ωB97M-V": -17.9, "PBE0-D3(BJ)": -17.0, "r²SCAN-D4": -15.9, "ωB97M(2)": -21.0}, "spread_across_methods_in_powers_of_ten": 5.1, "in_ωB97M-V": {"set_by": "the products' parting", "ΔH_kJ_per_mol": 260, "log10_of_the_prefactor_of_exp(−ΔH/RT)_per_s": 10.8}}, "300 °C": {"log10_of_the_rate_per_s": {"ωB97M-V": -12.9, "PBE0-D3(BJ)": -12.2, "r²SCAN-D4": -11.2, "ωB97M(2)": -15.4}, "spread_across_methods_in_powers_of_ten": 4.2, "in_ωB97M-V": {"set_by": "the products' parting", "ΔH_kJ_per_mol": 258, "log10_of_the_prefactor_of_exp(−ΔH/RT)_per_s": 10.6}}, "400 °C": {"log10_of_the_rate_per_s": {"ωB97M-V": -9.4, "PBE0-D3(BJ)": -8.8, "r²SCAN-D4": -8.0, "ωB97M(2)": -11.5}, "spread_across_methods_in_powers_of_ten": 3.6, "in_ωB97M-V": {"set_by": "the products' parting", "ΔH_kJ_per_mol": 256, "log10_of_the_prefactor_of_exp(−ΔH/RT)_per_s": 10.5}}}, "species": [{"species": "Ir(C5Me5)(chd)", "name": "(1,3-cyclohexadiene)(pentamethylcyclopentadienyl)iridium", "formula": "C16H23Ir", "spin": "singlet", "spins_tried": ["singlet", "triplet"], "starts_relaxed": {"by the learned potential": 54, "by DFT, until clearly higher": 4}, "in_PBE0-D3(BJ)": {"bonds_to_the_centre": [{"ligand": "C5Me5", "count": 1, "binds": "by 5 of its 5 possible donor atoms", "distances_Å": {"Ir–C": [2.165, 2.178, 2.179, 2.244, 2.244]}, "sum_of_those_bonds'_orders": 1.37, "ligand's_intrinsic_charge_e": -0.29}, {"ligand": "chd", "count": 1, "binds": "by 4 of its 4 possible donor atoms", "distances_Å": {"Ir–C": [2.109, 2.109, 2.123, 2.123]}, "sum_of_those_bonds'_orders": 1.92, "ligand's_intrinsic_charge_e": -0.47}], "angles_degrees": {"C5Me5–Ir–chd": [175]}, "centre's_charge_e": {"intrinsic": 0.76, "Bader": 0.54}, "dipole_moment_D": 2.01, "highest_filled_level_eV": -5.27, "orbital_gap_eV": 4.97, "zero_point_energy_kJ_per_mol": 913.8, "entropy_at_298_K_J_per_mol_K": 567, "strongest_harmonic_infrared_bands_[cm⁻¹,km/mol]": [[3027, 212], [3041, 170], [3111, 43], [3132, 51], [3140, 70]], "atoms_Å": "Ir 0.000 0.000 0.000; C 3.148 0.552 1.064; C 1.803 -0.024 1.336; C 0.735 0.631 2.024; C 0.777 2.006 2.592; C -0.355 -0.292 2.130; C -1.640 -0.047 2.840; C 0.040 -1.537 1.524; C -0.725 -2.814 1.552; C 1.374 -1.352 1.016; C 2.203 -2.403 0.364; H 3.603 0.101 0.182; H 3.094 1.628 0.895; H 3.825 0.384 1.908; H 1.189 2.000 3.606; H -0.220 2.444 2.645; H 1.398 2.668 1.988; H -1.560 -0.321 3.897; H -2.448 -0.633 2.404; H -1.929 1.003 2.790; H -0.498 -3.392 2.454; H -0.486 -3.436 0.689; H -1.799 -2.631 1.535; H 2.920 -1.970 -0.334; H 2.766 -2.973 1.109; H 1.582 -3.104 -0.193; C -2.425 -0.370 -1.825; C -1.283 -1.070 -2.561; C 0.043 -0.551 -2.050; C 0.256 0.865 -1.907; C -0.809 1.518 -1.220; C -1.857 0.613 -0.825; H -3.091 0.147 -2.526; H -3.043 -1.097 -1.292; H -1.325 -2.150 -2.400; H -1.356 -0.916 -3.644; H 0.909 -1.121 -2.378; H 1.166 1.382 -2.184; H -0.762 2.564 -0.942; H -2.585 1.021 -0.127"}}, {"species": "H2", "name": "hydrogen", "formula": "H2", "smiles": "[H][H]", "spin": "singlet"}, {"species": "IrH(chd)", "name": "(1,3-cyclohexadiene)hydridoiridium", "formula": "C6H9Ir", "spin": "singlet", "spins_tried": ["singlet", "triplet"], "starts_relaxed": {"by the learned potential": 46, "by DFT, until clearly higher": 5}, "in_PBE0-D3(BJ)": {"bonds_to_the_centre": [{"ligand": "H", "count": 1, "distances_Å": {"Ir–H": 1.642}, "bond_order": 0.72, "relaxed_force_constant_N_per_m": 238, "ligand's_intrinsic_charge_e": -0.32}, {"ligand": "chd", "count": 1, "binds": "by 4 of its 4 possible donor atoms", "distances_Å": {"Ir–C": [2.035, 2.035, 2.161, 2.162]}, "sum_of_those_bonds'_orders": 2.39, "ligand's_intrinsic_charge_e": -0.08}], "angles_degrees": {"H–Ir–chd": [149]}, "centre's_charge_e": {"intrinsic": 0.4, "Bader": 0.36}, "dipole_moment_D": 2.41, "highest_filled_level_eV": -6.13, "orbital_gap_eV": 4.35, "zero_point_energy_kJ_per_mol": 346.0, "entropy_at_298_K_J_per_mol_K": 347, "strongest_harmonic_infrared_bands_[cm⁻¹,km/mol]": [[317, 31], [543, 72], [870, 42], [2072, 233], [3042, 56]], "atoms_Å": "Ir 0.000 0.000 0.000; H -1.066 -0.599 -1.096; C 2.609 -0.912 -0.908; C 2.438 0.489 -1.509; C 1.435 1.269 -0.688; C 1.570 1.278 0.759; C 1.723 0.003 1.304; C 1.716 -1.051 0.305; H 2.330 -1.676 -1.636; H 3.649 -1.109 -0.624; H 3.388 1.035 -1.546; H 2.071 0.422 -2.534; H 1.091 2.196 -1.139; H 1.387 2.148 1.377; H 1.667 -0.176 2.371; H 1.606 -2.065 0.683"}}, {"species": "C5Me5H", "name": "pentamethylcyclopentadiene", "formula": "C10H16", "smiles": "CC1=C(C)C(C)C(C)=C1C", "spin": "singlet"}], "run_times": ["search over shapes, conformers and spins, with the learned potential OrbMol-v2, 4 runs (2 to 40 atoms): 10 to 360 s each on 4 vCPUs (AMD EPYC).", "PBE0-D3(BJ) relaxations and vibrations, in the DFT code (40 atoms): 1,131 s on 16 vCPUs (AMD EPYC).", "single points in four functionals, with PBE0's charges and bond orders, in the DFT code, 2 runs (40 to 42 atoms): 380 to 449 s each on 16 vCPUs (AMD EPYC).", "PBE0-D3(BJ) relaxations and vibrations, in the DFT code (2 atoms): 3 s on 4 vCPUs (AMD EPYC).", "single points in four functionals, with PBE0's charges and bond orders, in the DFT code (2 atoms): 10 s on 4 vCPUs (AMD EPYC).", "PBE0-D3(BJ) relaxations and vibrations, in the DFT code, 2 runs (16 to 26 atoms): 76 to 534 s each on 8 vCPUs (AMD EPYC).", "single points in four functionals, with PBE0's charges and bond orders, in the DFT code, 2 runs (16 to 26 atoms): 93 to 381 s each on 8 vCPUs (AMD EPYC).", "PBE0 single points without and with spin–orbit coupling, in the DFT code, 2 runs (40 to 42 atoms): 34 to 47 s each on 16 vCPUs (AMD EPYC).", "CCSD(T) in a triple-zeta basis, and MP2 in a quadruple-zeta one, in the DFT code (40 atoms): 246 s on one H200.", "PBE0 single points without and with spin–orbit coupling, in the DFT code (2 atoms): 3 s on 4 vCPUs (AMD EPYC).", "CCSD(T) in a triple-zeta basis, and MP2 in a quadruple-zeta one, in the DFT code (2 atoms): 3 s on 4 vCPUs (AMD EPYC).", "PBE0 single points without and with spin–orbit coupling, in the DFT code, 2 runs (16 to 26 atoms): 14 s each on 8 vCPUs (AMD EPYC).", "CCSD(T) in a triple-zeta basis, and MP2 in a quadruple-zeta one, in the DFT code (16 atoms): 280 s on 16 vCPUs (AMD EPYC).", "CCSD(T) in a triple-zeta basis, and MP2 in a quadruple-zeta one, in the DFT code (26 atoms): 394 s on 32 vCPUs (AMD EPYC).", "search for the saddle point, with the learned potential OrbMol-v2 (42 atoms): 1,763 s on 4 vCPUs (AMD EPYC).", "PBE0-D3(BJ) saddle search and vibrations, in the DFT code (42 atoms): 2,326 s on 16 vCPUs (AMD EPYC).", "CCSD(T), not tried on CPUs once it had given no value on a GPU: 1 s on 4 vCPUs (AMD EPYC)."]}